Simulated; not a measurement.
{"formula": "LiCeO2", "space_group": "P2_1/c", "property": "lattice thermal conductivity", "of": {"temperature_K": 600}, "method": {"name": "the phonons' Boltzmann equation with three-phonon, four-phonon and isotope scattering but none by spins, and wave-like tunnelling between branches, on forces from r²SCAN+U", "program": "The DFT code, phono3py 4.13 and FourPhonon 1.3, with our own scripts for the force constants", "known_error": "In our tests near 300 K, some in PBEsol, crystals that were too anharmonic for this method or had imaginary modes came out at 0.3 to 4 times the measured value."}, "notes": ["The crystal is taken as perfectly ordered, and any mixing of its elements on one kind of site, as in a solid solution, would usually lower the conductivity, and greatly if their masses differ widely.", "The forces are those of the ferromagnetic state that was calculated, at 0 K. Heat that the spins carry is left out, and so is their scattering of phonons. That scattering would lower the lattice's part, above all where the spins are disordered. In our test at 300 K, MnF₂, MnO and MnTe, and NiO and Fe₂O₃ with a U, came out at 0.7 to 1.4 times their measured conductivities, but Cr₂O₃ at 3.4 times.", "Wavevectors q are in the reciprocal axes of the conventional cell.", "The remaining notes are on the crystal's structure and ground state.", "In our tests on UO₂, CeO₂ and CeF₃, the gap in r²SCAN+U was about 1 to 3 eV too narrow (against the measured gaps in Chen and Kaltsoyannis, J. Phys. Chem. C 126, 11426, 2022; Lukens et al., Chemical Science, 2023; and Itoh et al., Journal of Luminescence, 2009).", "r²SCAN+U can choose the wrong magnetic order, or give one to a crystal that really has none."], "caution": "Some of these results are doubtful; see the notes after them.", "structure": {"cell": {"a": 5.815, "b": 6.126, "c": 5.837, "beta": 102.11}, "sites": [["Li", "4e", 0.1671, 0.1404, 0.1897], ["Ce", "4e", 0.2969, 0.5714, 0.1942], ["O", "4e", 0.0725, 0.6316, 0.7996], ["O", "4e", 0.4095, 0.2409, 0.9853]], "relaxed_in": "r²SCAN+U (U = 1 eV on Ce)", "starting_structure": "a calculated one from the Materials Project"}, "values": {"conductivity_W_per_m_K": null}, "ground_state": {"method": "r²SCAN+U", "program": "dft", "energy_above_hull_meV_per_atom": 12, "magnetic_order": "ferromagnetic", "kind_of_order_is_decided_in_this_method": false}, "notes_on_the_results": {"notes": ["The conductivity isn't settled, since at 600 K the calculated widths of its phonons are on average 15.7% of their frequencies, counting none as over 100%, and we trust this perturbation theory only up to 8%. The fitted force constants give no imaginary phonon.", "The solution itself came to 1.66 W/(m K), as a mean over directions. That and the figures below may be far off, and count as no values. In our tests, crystals that were too anharmonic mostly came out at 0.4 to 0.9 times their measured conductivities, but CuI at 4 times. The force constants were fitted to the forces in 86 randomly displaced supercells, with Born charges found by perturbation theory with PBEsol+U, on the crystal as relaxed in that, with a U of 4 eV on Ce.", "By direction, the solution came to 1.80 W/(m K) along a, 1.49 along b and 1.63 along c, and its principal values are 1.49, 1.59 and 1.89. The lowest lies along b.", "The heat capacity is 3.09 MJ/(m³ K). In displacements as large as classical thermal motion's, the cubic forces are 21% of the harmonic ones. The strongest bonds set that figure, which says little of a loosely held atom. Over all the modes, most of which carry little heat, the phonons' widths are on average 15.7% of their frequencies. Four-phonon collisions make 18% of the scattering of those that carry the heat.", "Half of the heat is carried by phonons below 55 cm⁻¹, and nine tenths below 333, in a spectrum that reaches 642. Half is carried by free paths of over 8.6 nm, in modes that hold 0.40% of the heat capacity. Half is carried by phonons that are faster than 3.0 km/s, and half by those that live longer than 2.7 ps. These medians follow whichever modes still carry the heat, so more scattering can raise them.", "By frequency, in steps of 50 cm⁻¹ from zero, the shares of the heat are 46, 31, 7, 1, 1, 4, 3, 3 and 2%, with 4% above 450. By branch, counted from the lowest at each wavevector, the first 6 carry 17, 33, 25, 2, 2 and 1%, and the other 42 together 21%.", "These are the 8 modes with the largest shares of the heat on this mesh of 567 wavevectors, each with its number of equivalent wavevectors, its frequency, speed and lifetime, and their joint share: branch 3 at q = (1/9, 0, 0), ×2, 40 cm⁻¹, 6.0 km/s, 12 ps, 5.4%; branch 2 at q = (0, 0, 1/9), ×2, 19 cm⁻¹, 3.7 km/s, 24 ps, 4.0%; branch 2 at q = (1/9, 0, −1/9), ×2, 29 cm⁻¹, 3.9 km/s, 20 ps, 4.0%; branch 3 at q = (0, 1/7, 0), ×2, 48 cm⁻¹, 6.0 km/s, 5.1 ps, 3.0%; branch 2 at q = (1/9, 1/7, 0), ×4, 35 cm⁻¹, 3.3 km/s, 9.4 ps, 2.6%; branch 3 at q = (0, 0, 1/9), ×2, 33 cm⁻¹, 5.1 km/s, 7.7 ps, 2.5%; branch 3 at q = (1/9, 1/7, 0), ×4, 61 cm⁻¹, 5.7 km/s, 3.1 ps, 2.5%; branch 1 at q = (1/9, 0, 0), ×2, 18 cm⁻¹, 3.0 km/s, 19 ps, 2.2%. The modes nearest Γ also stand for the longer waves that the mesh misses, so their shares, and those of the lowest frequencies, depend on the mesh. The four-phonon rates are sampled at random, so the lifetime and share of a mode that is scattered mostly that way can be far off.", "It would be 14% higher without four-phonon scattering, the same with one isotope of each element, and the same by relaxation times, which treat every collision as resisting the flow. Tunnelling between modes gives 44% of it, or 0.72 W/(m K), which is left out of the shares of the heat above. Our own correction for the longest sound waves, which phono3py's mesh samples poorly, gives 9% of the conductivity. In grains of 100 nm, whose walls scatter every phonon, it is 1.50 W/(m K), or 90% as much. That includes 0.72 W/(m K) of tunnelling, which was calculated again with the walls' scattering added to the modes' widths. Of the heat in those grains, tunnelling aside, half is carried below 61 cm⁻¹ and nine tenths below 359, and the lowest three branches carry 70%. With tunnelling, the conductivity within such a grain is 1.55 W/(m K) along a, 1.41 along b and 1.51 along c. Tunnelling isn't calculated again for the mean values without four-phonon scattering and with one isotope of each element, but is held at 0.72 W/(m K).", "By the fitted force constants, the lowest optical mode at Γ is 101 cm⁻¹, moving the atoms mostly along a, with 97% of its kinetic energy on Ce; and the lowest mode of the waves that double the cell, at q = (1/2, 0, 0), is 64 cm⁻¹, moving the atoms mostly along c, with 86% of its kinetic energy on Ce and 10% on O. A mode can be low because its atoms are heavy, so these shares needn't show which atom is held most loosely.", "At 600 K its phonons are strongly damped. Heat then also shifts their frequencies, which is left out, and can change the value by a third or more.", "A separate calculation of its harmonic spectrum, by frozen waves, found no imaginary mode at its own wavevectors.", "The remaining notes are on the crystal's structure and ground state.", "The magnetic order is undecided, since the lowest states are too close to rank with confidence.", "The gap depends on the order: in r²SCAN+U and on the same k-points, another state, with opposed spins and no net moment, has a gap that is 0.12 eV wider."]}, "run_times": {"this_property": ["Drawing of randomly displaced supercells: 2 s on 4 vCPUs (AMD EPYC).", "r²SCAN+U single point, 90 runs (spin-polarised): from 2.2 min (48 atoms, 9 k-points) to 24 min (80 atoms, 6 k-points) on 16 vCPUs (AMD EPYC), summing to 11 h.", "r²SCAN+U single point, with its SCF unconverged (80 atoms, 6 k-points, spin-polarised): 8.6 min on 16 vCPUs (AMD EPYC).", "PBEsol+U single point, 4 runs (16 atoms, spin-polarised): from 12 s (30 k-points, light settings) to 60 s (48 k-points) on 4 vCPUs (AMD EPYC), summing to 2.1 min.", "PBEsol+U single point (16 atoms, 200 k-points, spin-polarised): 35 s on 16 vCPUs (AMD EPYC).", "PBEsol+U search for the lowest filling of the orbitals, 2 runs (16 atoms, 12 k-points, spin-polarised, light settings): 9 to 24 s each on 4 vCPUs (AMD EPYC).", "PBEsol+U relaxation (16 atoms, 48 k-points, spin-polarised, 9 steps): 86 s on 16 vCPUs (AMD EPYC).", "PBEsol+U single point with band energies, 2 runs (16 atoms, 200 k-points, spin-polarised): 24 s (bands at 10 k-points) and 28 s (bands at 124 k-points) on 16 vCPUs (AMD EPYC).", "PBEsol+U DFPT permittivity and Born charges with their ground state (16 atoms, 90 k-points, spin-polarised): 5.0 min on 16 vCPUs (AMD EPYC).", "phono3py and FourPhonon, phonon Boltzmann transport with three-phonon scattering and randomly sampled four-phonon processes, after a fit of force constants to given forces (16 atoms, 567 three-phonon q-points): 8.5 min on 16 vCPUs (AMD EPYC).", "Together these used 176 vCPU-hours."]}}